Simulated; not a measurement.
{"step": "Ru(dmbd)(CO)3* + O* → Ru(CH3C(CH2)C(CH2)CH2)(CO)3* + OH*", "covered_by": "O*, 10 in the cell, or 5.9 a nm²", "abbreviations": {"dmbd": "2,3-dimethylbutadiene, C6H10"}, "face": "Ru(10-15)", "about": "Part of a network of reactions for the thermal atomic layer deposition of Ru on itself. The slab was cut from the crystal at rev-vdW-DF2's lattice (a = 2.711, c = 4.276 Å), and is 7.2 Å thick, with its lowest 50% of atoms held. It has narrow (0001) terraces, between steps of both close-packed sorts. In rev-vdW-DF2's tests of this slab with Cl, CO and an adatom, a finer k-mesh than the energies' moved an energy of adsorption by up to 0.01 eV (0.6%), a wider cell (where the site was the same) by 0.01 eV (0.6%), and more held layers by 0.13 eV (7.0%), where the percentages are of those energies' mean size.", "method": "Plane-wave PAW DFT in our DFT code. rev-vdW-DF2 made the structures and vibrations, from starts that learned potentials proposed, and r²SCAN+rVV10, optB88-vdW and RPBE are single points on those structures. optB88-vdW is close kin to rev-vdW-DF2, so their agreement shows little. RPBE has no dispersion, so it binds large fragments too weakly, to the slab and to each other. A star marks what is adsorbed. Energies are electronic, with no zero-point energy unless they say so. PET-MAD ran with D3 dispersion. The slab is Ru100, with its lowest 50 atoms held, in a cell of 1.69 nm² by 25 Å, with a dipole correction. Its k-mesh is 2×2 shifted for structures and 2×2 shifted for energies, which are extrapolated from a Gaussian smearing of 0.2 eV. Each energy had a search for lower electronic states. rev-vdW-DF2's also tested for a magnet, and the other methods have spin only where it found one. In a bond or a structure the slab's atoms are marked (s) and the layer's (l), and z is from the slab's highest atom under the layer alone. Atoms count as bonded within 1.22 times the sum of their covalent radii plus 0.1 Å, and hollows of different stacking aren't told apart. Wavenumbers are with the slab held still, so by the reduced mass the stretch of a bond to one of its atoms is too low, by up to about half where that atom is much the lighter. The layer is held still too, so the stretch of a heavy atom's bond to one of its light atoms can be several times too low. The layer's copies are spectators, and whatever the equation names is added to them. Every structure has that same count, which stay whole on the slab but are arranged anew, and its energy is taken against the layer alone, as its own search arranged it, which needn't be the lowest way. What is added can squeeze the spectators into the rest of a small cell, which can cost more than on a wide face at this coverage. Only a metal atom that is added, bare or in a complex, may bond to spectators, and not if one of its ligands is their like. Any other bond to one counts as another species, and so as another step. Whether such a layer would form, or last at a process's temperature, isn't tested here. Each reactant and product is at its lowest found, in a cell of its own with the whole layer. But Ru(dmbd)(CO)3* was sought by landing the free molecule, so a lower form may lie behind a barrier. A path may pass through such a form, and the values still count from the given one.", "the_layer_alone_in_rev-vdW-DF2": {"copies_by_their_bonds": {"O to 3 Ru": 8, "O to 2 Ru": 2}}, "search": "The learned potential PET-MAD began 18 scans and 40 guesses with the bonds half made, tried tops in 64 further arrangements of the spectators, and refined the lowest. A further search put DFT's top on the clean face among the spectators. DFT tried only the lowest few paths, and a lower one may exist. Moves between sites, of the spectators too, are taken to be faster than the step.", "known_errors": ["Against 15 barriers of small molecules on Ru, Rh, Ir and NiAl, derived from measurements (three are those of functionals that match molecular beams, one of them RPBE), the mean absolute error was 0.41 eV (46% of the mean size) in rev-vdW-DF2, 0.50 (55%) in r²SCAN+rVV10, 0.35 (39%) in optB88-vdW and 0.16 (18%) in RPBE. On average rev-vdW-DF2 put the 7 from the gas 0.56 eV (77%) too low, the 5 splittings on the surface 0.29 eV (31%) too low and the 3 recombinations 0.28 eV (22%) too high. In rev-vdW-DF2, 29 differences between them of over 0.2 eV (0.87 on average) were 58% off, and 86% had the right sign. So rev-vdW-DF2 missed our pass mark (0.2 eV and 25%, with differences under 50% off and 85% right in sign). RPBE met it. Trends between faces are barely tested. No measured case had a halogen, a precursor or a large ligand, or was on Mo or a silicide.", "In all 26 whole reactions that were checked against tabulated enthalpies (of metal halides, carbonyls and RuO₄), all four methods put the way from the gaseous precursor to the film too far uphill, by a mean 1.6 to 1.9 eV a molecule (47% to 57% of the mean size). Their spread doesn't show this error, and how it's shared among the steps is unknown.", "That check is of clean faces. Among spectators only two values were checked, water's binding among O on Ru and CO's barrier to burning among O on Rh (with 0.44 of a layer, against the measured 0.5), and the mean absolute error was 0.18 eV (20% of the mean size) in rev-vdW-DF2, 0.33 (37%) in r²SCAN+rVV10, 0.18 (21%) in optB88-vdW and 0.27 (30%) in RPBE. These are too few for a pass.", "A lower arrangement may exist. A fragment that is no step's reactant has seldom had such a start.", "Of 161 random states and tops on covered faces, a search twice as long from another seed found one lower by over 0.1 eV for 29 (18%), by 1.12 eV at most, and only a higher one for 25. It found one for 1 of the 2 that had none.", "In 14 random cases with no spin in the narrower cells, VASP's r²SCAN+rVV10 gave the saddles' heights over their two ends within 0.008 eV of this program's on average (1.0% of their mean size), and 0.04 eV at worst."], "outcome": "The top is a saddle that was converged on DFT's forces, with a negative curvature along its mode. DFT relaxations from its two sides gave the structures before and after it. Those could stop at 0.05 eV/Å, so either may be a shelf and no true minimum.", "top_above_the_reactants_eV": {"covered": {"rev-vdW-DF2": 1.53, "r²SCAN+rVV10": 1.6, "optB88-vdW": 1.58, "RPBE": 1.66, "range": "0.13 eV, 8% of their mean size (0.07 eV without RPBE)"}, "clean": {"rev-vdW-DF2": 1.64, "r²SCAN+rVV10": 1.72, "optB88-vdW": 1.71, "RPBE": 1.9}}, "rise_of_the_top_from_the_clean_face_eV": {"rev-vdW-DF2": 2.29, "r²SCAN+rVV10": 2.49, "optB88-vdW": 2.2, "RPBE": 2.28, "range": "0.29 eV, 13% of their mean size (0.29 eV without RPBE)", "signs": "agree"}, "rates": {"about": "By transition-state theory, at kT/h over the highest in free energy of the top and the two sides, with no tunnelling, diffusion or count of equivalent paths. Where two fragments meet, a constant is per site, and is to be multiplied by both coverages. The adsorbate's atoms vibrate harmonically on a rigid slab, with imaginary modes and those under 50 cm⁻¹ raised to that, which understates the entropy of what is loosely bound. They leave out the layer's own vibrations and the entropy of its arrangements. The products apart have no energy here, so no rise to them is counted.", "°C": [200, 300, 400], "forward": {"rev-vdW-DF2_zero_point_change_to_the_top_eV": -0.17, "rev-vdW-DF2_prefactor_over_the_top_at_300_°C_per_s": "3.4e+12", "log10_rate_constant_per_s": {"rev-vdW-DF2": [-2.1, 0.5, 2.3], "r²SCAN+rVV10": [-2.7, 0.0, 1.9], "optB88-vdW": [-2.6, 0.1, 2.0], "RPBE": [-3.4, -0.6, 1.4], "range": [1.3, 1.1, 0.9], "range_without_RPBE": [0.6, 0.5, 0.4]}}}, "in_rev-vdW-DF2": {"apart": {"Ru(dmbd)(CO)3*": "Ru to 4 Ru; C to 2 Ru (×2); O to 1 Ru; C to 1 Ru; O to 2 Ru", "O*": "O to 3 Ru"}, "along_the_path": {"before": {"eV_against_the_top_on_the_structures_mesh": -1.07, "parting_C14–H15_Å": 1.1, "forming_H15–O24_Å": 2.46, "bonded": "Ru to 4 Ru; C to 2 Ru (×2); O to 1 Ru; C to 1 Ru; O to 2 Ru (×2)"}, "top": {"eV_against_the_top_on_the_structures_mesh": 0.0, "parting_C14–H15_Å": 1.45, "forming_H15–O24_Å": 1.17, "bonded": "Ru to 5 Ru; C to 2 Ru (×2); O to 1 Ru; C to 1 Ru; O to 2 Ru (×2)"}, "after": {"eV_against_the_top_on_the_structures_mesh": -0.25, "parting_C14–H15_Å": 2.17, "forming_H15–O24_Å": 0.99, "bonded": "Ru to 5 Ru; C to 2 Ru (×2); O to 1 Ru; C to 1 Ru; O to 2 Ru (×2)"}}, "at_the_top": {"bonds_to_the_slab_Å": {"Ru1–Ru(s)": [2.81, 2.88, 2.92, 3.04, 3.15], "C18–Ru(s)": [2.04, 2.41], "O19–Ru(s)": [2.2], "C20–Ru(s)": [1.99], "C22–Ru(s)": [1.98, 2.01], "O23–Ru(s)": [2.19, 2.24], "O24–Ru(s)": [2.0, 2.01]}, "own_bonds_Å": {"Ru1–C2": 2.18, "Ru1–C5": 2.3, "C2–C5": 1.44, "C5–C6": 1.5, "C5–C10": 1.46, "Ru1–C11": 2.25, "C10–C11": 1.45, "C10–C14": 1.41, "Ru1–C18": 2.0, "C18–O19": 1.23, "Ru1–C20": 2.16, "C20–O21": 1.18, "Ru1–C22": 2.21, "C22–O23": 1.32, "H15–O24": 1.17}, "bader_charge_e": -1.58, "bader_charges_e": {"Ru1": 0.61, "C2": -0.12, "C5": -0.07, "C6": 0.04, "C10": -0.0, "C11": -0.14, "C14": -0.16, "C18": 0.52, "O19": -1.07, "C20": 0.76, "O21": -1.09, "C22": 0.22, "O23": -1.05, "O24": -0.89}, "work_function_eV": {"the_layer_alone": 5.87, "with_it": 5.36}, "wavenumbers_cm-1": "1155i 47 73 90 102 113 153 165 179 202 214 246 264 269 287 311 314 326 337 346 348 367 377 401 408 440 454 461 474 479 514 523 537 554 586 608 677 731 766 797 922 949 960 977 985 1008 1012 1026 1129 1170 1176 1220 1288 1340 1363 1375 1414 1427 1447 1464 1493 1498 1778 2941 2961 3005 3009 3029 3072 3077 3106 3110", "to_the_nearest_spectators_Å": ["O24–O(l) 2.73", "O24–O(l) 2.77", "C20–O(l) 2.79"], "structure_Å": "Ru1 0.00 0.00 1.11; C2 0.97 0.12 3.06; H3 1.61 -0.76 3.12; H4 1.48 1.05 3.31; C5 -0.43 0.04 3.36; C6 -1.14 1.07 4.19; H7 -2.09 1.39 3.75; H8 -1.36 0.61 5.16; H9 -0.52 1.96 4.36; C10 -1.12 -1.20 3.05; C11 -0.34 -1.98 2.11; H12 -0.89 -2.79 1.61; H13 0.65 -2.31 2.42; C14 -2.42 -1.55 3.44; H15 -3.33 -1.64 2.32; H16 -2.59 -2.63 3.55; H17 -2.94 -0.93 4.17; C18 -1.91 0.48 0.74; O19 -2.71 1.27 1.23; C20 0.00 2.15 1.39; O21 -0.55 2.88 2.13; C22 1.40 -1.46 0.22; O23 1.85 -2.66 0.55; O24 -4.08 -1.95 1.47; Ru(s) 0.57 -0.97 -1.54; Ru(s) -0.73 1.40 -1.62; Ru(s) -2.05 -0.85 -0.79; Ru(s) 2.52 0.14 -0.13; Ru(s) 1.27 2.47 -0.11; Ru(s) -3.40 1.50 -0.85; Ru(s) 1.83 -3.40 -1.56; Ru(s) 3.89 -2.36 -0.19; Ru(s) -3.33 -3.06 -0.01; Ru(s) -4.64 -0.74 -0.04; O(l) -5.54 0.35 1.26; O(l) -2.74 -4.36 1.27; O(l) 1.68 4.27 0.73"}}, "notes": ["Ru(dmbd)(CO)3* is bound differently on the clean face (Ru to 5 Ru; C to 2 Ru (×2); C to 1 Ru (×2); O to 1 Ru (×2)), so the two faces' values are of unlike states.", "Some of the clean face's values are from a cell of another width.", "The two faces' tops are bound in unlike ways, so their difference includes a change of path."], "doubts": ["Some of these results are doubtful; see the notes after them."], "notes_on_the_results": {"doubts": ["On PET-MAD 18 of 112 starts of Ru(dmbd)(CO)3* on the clean face broke up, so it may split as it lands. Its state is only the lowest that stayed whole."]}, "run_times": ["a search for a fragment's layers with the learned potential PET-MAD (140 atoms): 4,876 s on 16 vCPUs (AMD EPYC).", "anneals by molecular dynamics, and relaxations with a learned potential, and not DFT (110 atoms): 48 s on one shared H100.", "relaxations with a learned potential, and not DFT (110 atoms): 1 s on one shared H100.", "rev-vdW-DF2 relaxation of a slab in our DFT code, 5 runs (110 atoms): 116 to 188 s each on 16 vCPUs (AMD EPYC).", "rev-vdW-DF2 single point on a slab in our DFT code, with a search for lower electronic states, 4 runs (110 to 134 atoms): 81 to 1,355 s each on 16 vCPUs (AMD EPYC, Intel Xeon).", "a search for a fragment's poses with the learned potential PET-MAD (123 atoms): 3,363 s on 16 vCPUs (Intel Xeon).", "a search for a step's saddles with the learned potential PET-MAD, 3 runs (124 to 134 atoms): 483 to 4,194 s each on 16 vCPUs (AMD EPYC, Intel Xeon).", "a search for a fragment's poses among spectators with the learned potential PET-MAD (133 atoms): 1,035 s on 16 vCPUs (AMD EPYC).", "rev-vdW-DF2 search for a saddle and its ends in our DFT code, with the learned potential PET-MAD choosing the steps (134 atoms): 2,058 s on 16 vCPUs (AMD EPYC).", "r²SCAN+rVV10 single point on a slab in our DFT code, with a search for lower electronic states, 2 runs (110 to 134 atoms): 335 to 912 s each on 16 vCPUs (AMD EPYC, Intel Xeon).", "optB88-vdW single point on a slab in our DFT code, with a search for lower electronic states, 2 runs (110 to 134 atoms): 93 to 96 s each on 16 vCPUs (AMD EPYC).", "RPBE single point on a slab in our DFT code, with a search for lower electronic states, 2 runs (110 to 134 atoms): 61 to 189 s each on 16 vCPUs (AMD EPYC, Intel Xeon).", "rev-vdW-DF2 force constants of an adsorbate by finite differences in our DFT code, 4 runs (134 atoms): 2,023 to 3,768 s each on 16 vCPUs (AMD EPYC, Intel Xeon)."]}